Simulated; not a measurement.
{"formula": "BiTeI", "space_group": "P3m1", "property": "band gap", "method": {"name": "HSE06, without phonons or spin–orbit coupling, but for the values that name the coupling", "program": "dft", "known_error": "In our tests on 56 compounds of Tl, Pb or Bi, HSE06 without spin–orbit coupling missed the measured gap by 0.5 eV on average, and was usually too wide."}, "notes": ["HSE06's band edges were sought on its k-mesh, at points where the ground state's bands lie at or near their edges, and where its own levels pointed to a narrower gap. So a place that symmetry doesn't fix is usually taken from those bands, and is only rough.", "The change that spin–orbit coupling makes to the gap is from HSE06 made self-consistent with it.", "The gap with the coupling is the one to compare with measurement.", "In our tests on 16 gaps under 4 eV, HSE06 with the coupling was 0.2 eV narrower than measured on average, and it can be 1 eV narrower in an ionic crystal.", "Coordinates of k are in the reciprocal axes of the conventional cell.", "The remaining notes are on the crystal's structure and ground state.", "The ground state's two gaps alone don't show whether spin–orbit coupling has inverted the bands."], "caution": "Some of these results are doubtful; see the notes after them.", "values": {"band_gap_eV": 1.7, "gap_type": "indirect", "valence_top_at": "near k = (0.04, 0.02, 0.49)", "conduction_bottom_at": "A", "least_direct_gap_eV": 1.73, "least_direct_gap_at": "A", "band_gap_with_spin_orbit_eV": 0.44, "gap_type_with_spin_orbit": "indirect, but nearly direct", "least_direct_gap_with_spin_orbit_eV": 0.46}, "measured": ["Measured: band gap 0.36 eV (trigonal polar layered, optical spectroscopy).", "Measured on BiTeI (P-3m1): band gap 0.38 eV.", "Measured: band gap 0.38 eV.", "Measured: optical gap 0.39 eV (295 K, absorption)."], "structure": {"cell": {"a": 4.357, "c": 7.012}, "sites": [["Bi", "1a", 0, 0, 0], ["Te", "1b", "1/3", "2/3", 0.2426], ["I", "1c", "2/3", "1/3", 0.7005]], "relaxed_in": "r²SCAN+rVV10", "starting_structure": "a calculated one from the Materials Project"}, "ground_state": {"method": "r²SCAN+rVV10", "program": "dft", "energy_above_hull_meV_per_atom": 0, "band_gap_eV": 1.47, "band_gap_with_spin_orbit_eV": 0.35, "magnetic_order": "none"}, "notes_on_the_results": {"notes": ["At their nearest, the two edges' k-points lie 0.09 Å⁻¹ apart.", "In so narrow a gap the coupling may have inverted the bands, which this calculation doesn't check."]}, "run_times": {"this_property": ["HSE06 single point with band energies (3 atoms, 144 k-points, bands at 1 k-point): 19 s on 16 vCPUs (Intel Xeon).", "HSE06+SOC single point with band energies (3 atoms, 144 k-points, bands at 3 k-points): 1.8 min on 16 vCPUs (AMD EPYC).", "Together these used 33 vCPU-minutes."]}}